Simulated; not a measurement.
{"formula": "RbCdCl3", "space_group": "Pnma", "property": "point defect", "of": {"defect": "Cl vacancy", "site": ["Cl", "4c", 0.331, 0.25, 0.5043]}, "method": {"name": "r²SCAN+rVV10 supercell at one k-point, searched from several starting structures in PBEsol, corrected for its size, and set against HSE06's band edges", "program": "VASP 6.6.1, with our DFT code for the band edges and the permittivity, and pydefect 0.10.1 for the correction", "known_error": "Seven anion vacancies' levels were 0.6 eV from measured ones on average; formation energies were 0.5 eV off for Schottky and Frenkel pairs, nearly all in halides, and a like calculation of neutral oxygen vacancies was 0.8 eV off."}, "notes": ["The remaining notes are on the crystal's structure and ground state.", "The gap of a halide in r²SCAN+rVV10 is typically 25 to 35% too narrow, by our tests."], "caution": "Some of these results are doubtful; see the notes after them.", "values": {"host_band_gap_eV": 5.12, "stable_charges": [1, -1], "transition_levels": [{"charges": "+1/-1", "above_valence_band_eV": 3.67, "below_conduction_band_eV": 1.45}], "formation_energy_with_fermi_level_at_valence_band_top_eV": {"+1": -2.29, "0": 1.77, "-1": 5.06}, "formation_energy_with_fermi_level_in_mid_gap_eV": 0.27, "growth_for_these_energies": {"favours_the_defect": "most", "chemical_potentials_from_elements_at_0_K_eV": {"Cl": -2.26}, "in_equilibrium_with": ["elemental Cd", "solid Rb₄CdCl₆ from the Materials Project"]}, "opposite_growth": {"chemical_potentials_from_elements_at_0_K_eV": {"Cl": -1.2}, "in_equilibrium_with": ["Cl₂ gas at 1000 K and 1 bar"], "adds_to_formation_energy_eV": 1.06}, "capture_of_a_carrier": {"charge_before": -1, "captures": "hole", "zero_phonon_line_eV": 3.29, "relaxation_energy_eV": 1.32, "mean_phonon_energy_meV": 18, "huang_rhys_factor": 71.8, "classical_barrier_to_nonradiative_capture_eV": 0.73, "emission_peak_if_radiative_eV": 1.97, "emission_width_at_300_K_eV": 0.63}}, "structure": {"cell": {"a": 8.882, "b": 4.017, "c": 14.893}, "sites": [["Rb", "4c", 0.0745, 0.25, 0.1736], ["Cd", "4c", 0.334, 0.25, 0.9434], ["Cl", "4c", 0.2125, 0.25, 0.7909], ["Cl", "4c", 0.331, 0.25, 0.5043], ["Cl", "4c", 0.4737, 0.25, 0.1012]], "relaxed_in": "r²SCAN+rVV10", "starting_structure": "a measured one from the Crystallography Open Database"}, "ground_state": {"method": "r²SCAN+rVV10", "program": "our DFT code", "energy_above_hull_meV_per_atom": 0, "magnetic_order": "none"}, "notes_on_the_results": {"notes": ["Charges from +1 to −1 were calculated, in a supercell of 60 atoms whose images lie 9.7 Å apart. There, at one mean-value k-point, away from Γ, VASP relaxed ten defect structures with PBEsol, and then, with r²SCAN+rVV10, the best at each charge that the defect held. A relaxation stops, often at its first step in the second functional, once it is predicted to gain under 4 meV more in the first or 8 meV in the second, and that gain is counted. One that runs out of steps may have up to 50 meV left. The size correction (after Kumagai and Oba) uses a static permittivity of 5.5 to 7.6 by axis. Of three sites it is on the one that is lowest at a charge of +1, by 0.07 and 0.09 eV in PBEsol. Its other charges were started only there, and on another site its levels may differ.", "Aligned by the mean electrostatic potential, HSE06's valence-band top lies 0.54 eV below r²SCAN+rVV10's, and its conduction-band bottom 0.26 eV above r²SCAN+rVV10's, whose gap is 4.31 eV with the supercell's settings. Unless it is said below, a deep level stays put while those edges move, so its depth changes by that edge's shift.", "The level (+1/−1) takes more than one electron at once (negative U), and there the charge 0 lies 0.38 eV higher.", "At a charge of +1, its 2 nearest Cd (at first 2.65 Å away) move about 0.35 Å outwards. At a charge of −1, one Cd atom nearby moves 1.0 Å towards the site, and then has 4 Cl at 2.63 to 3.13 Å and 1 Cd at 2.73 Å, while one other Cd atom moves 0.9 Å towards the site.", "At a charge of −1 the defect can capture a hole from the valence-band top, which frees 3.29 eV. The atoms then move, by 12.6 amu^½ Å in mass-weighted distance, and give 1.32 eV to phonons, so the emission peaks at 1.97 eV. Of that relaxation, 0.29 eV is the correction for the cell's size, mostly for the ions' polarisation beyond it. The motion and its forces are only those within the cell. By the forces that set off that motion, the phonons' mean energy is 18 meV, and so the Huang–Rhys factor is 72. That makes the band 0.37 eV wide at half its height in the cold, and 0.63 eV at 300 K. The two states' parabolas cross 0.73 eV up, which is the classical barrier to capture without light. Any error in HSE06's gap passes into these energies. This capture is at the level (0/−1), 3.29 eV above the valence-band top and 1.83 eV below the conduction-band bottom. That isn't among the levels above, since the state at a charge of 0 misses being stable by 0.38 eV where it comes nearest. In that state, with one unpaired electron and 48% of the atoms' spin on two Cd, its 2 nearest Cd (at first 2.65 Å away) move by 0.1 to 0.3 Å inwards. Stiff modes rule the phonons' mean energy, so the Huang–Rhys factor is a lower bound. The hole is taken from its band's edge, though by this method it first traps itself in this crystal, by 0.77 eV, which would lower the zero-phonon line by as much. In our tests in GaN, this method's emission peaks were 0.15 to 0.9 eV too low.", "Cl₂ is taken as no richer than at 1000 K and 1 bar, and all else is at 0 K. With the Fermi level less than 2.29 eV above the valence-band top, or less than 0.06 eV below the conduction-band bottom, its energy is below zero, so it would form until it had pushed the Fermi level back.", "Only the nearest neighbours are listed, so longer bonds may be left out. HSE06 often makes so wide a gap too narrow, by a few tenths of an eV or, in the widest, by over 2 eV, so levels may lie further from one edge or both than is given, and one just inside the true gap may be missed. The edges' error also passes into the formation energies of charged states, and of those with a shallow or localised carrier.", "The remaining notes are on the crystal's structure and ground state.", "Learned potentials relaxed some other structures of this formula and put them higher, and DFT didn't calculate them, so one may still be lower."]}, "run_times": {"this_property": ["Our DFT code, r²SCAN single point, 2 runs (20 atoms): 18 s (20 k-points) and 30 s (84 k-points) on 4 vCPUs (AMD EPYC).", "Our DFT code, r²SCAN single point with band energies, 2 runs (20 atoms, 20 k-points): 10 s (bands at 22 k-points) and 18 s (bands at 61 k-points) on 16 vCPUs (AMD EPYC).", "Our DFT code, HSE06 single point with band energies (20 atoms, 18 k-points, bands at 2 k-points): 2.5 min on 16 vCPUs (AMD EPYC).", "Our DFT code, r²SCAN single point with band energies (20 atoms, 32 k-points, bands at 4 k-points): 23 s on 4 vCPUs (AMD EPYC).", "Our DFT code, r²SCAN DFPT Γ-point phonons, permittivity and Born charges with their ground state (20 atoms, 20 k-points, further k-points of its own for the field's response): 61 s on 16 vCPUs (AMD EPYC).", "pydefect, finite-size charge corrections, 10 runs: 2 to 3 s each on 4 vCPUs (AMD EPYC), summing to 27 s.", "Its runs, timed or not, include those on the perfect crystal, and any on an element, but not those behind its hull of competing phases."]}}